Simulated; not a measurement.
{"material": "amorphous Si₃₇Ti₃₂Nb₃₁ oxide", "nominal_atomic_percent": {"Nb": 9.83, "O": 68.3, "Si": 11.73, "Ti": 10.14}, "how_its_cells_were_made": "The learned potential PET-MAD-S 1.6 cooled 6 melts of about 101 atoms (starting temperature 3600 to 4300 K) at 80 to 94 K/ps, with its pressure corrected to DFT's, to 45% of their starting temperature, and then to 300 K in a few ps. VASP, in r²SCAN+rVV10 without spin, then relaxed each glass's atoms and volume at 0 K. Springs kept the hot anions from pairing. So fast a quench leaves more disorder than a real glass has, and the composition may really crystallise or unmix.", "cells": 6, "density": {"method": "The volume that VASP's r²SCAN+rVV10 gave after the learned potential's quench.", "known_error": "It was 4% from the measured density (root mean square) in 45 oxide glasses and dense films.", "g_per_cm3": 3.43}, "thermal_conductivity": {"method": "Calculated by the harmonic theory of Allen and Feldman, in r²SCAN+rVV10 without spin, by our plane-wave PAW DFT code. That relaxed each cell's atoms again at its volume, to 0.003 eV/Å, and found its force constants by perturbation theory, at 500 eV and Γ. They were interpolated to 4×4×4 wavevectors, with the long-ranged forces of the Born charges. A mode's diffusivity sums its couplings to the others by the heat flux, and we gave that sum's delta function a Gaussian's standard deviation of 1.2 to 1.3 meV, which is four spacings of the lower half of the modes. The modes have Bose–Einstein statistics, and the structure is frozen at every temperature. Anharmonicity, the long free paths of sound waves, any electrons' heat and a film's interfaces are left out.", "known_error": "It usually reads low, and it failed its check on films. For about 55 bulk oxide glasses at room temperature, it gave a median 0.8 of the measured value, and 0.65 to 1.1 for eight in ten. About a quarter of those were measured as diffusivities, which we multiplied by our own heat capacities. For 19 oxide and nitride films the median was 0.8 too, but that range was 0.5 to 1.6, and it predicted the changes between one laboratory's films no better than assuming none. In–Zn and In–Ga–Zn oxides read 0.45 to 0.75, and no oxide of Hf or Zr could be checked. Other temperatures are nearly unchecked, and the cold values can be much lower still, as Si₃N₄'s was at 100 K.", "numerical_tests": "In tests on three to fourteen oxide cells each, other k-points, a higher cutoff or HSE06 moved the value at 300 K by under 2%. Twice the atoms moved Al₂O₃'s by 2%, and SiO₂'s by −1 ± 8%. VASP's force constants, with our own sum, agreed within 3% in two cells.", "cautions": ["Some of these results are doubtful; see the notes after them."], "at_300_k_w_per_m_k": 0.846, "its_standard_error_over_the_cells": 0.03, "by_cell_at_300_k_w_per_m_k": {"1": 0.865, "2": 0.928, "3": 0.929, "4": 0.798, "5": 0.764, "6": 0.793}, "thermal_diffusivity_at_300_k_mm2_per_s": 0.411, "by_temperature_w_per_m_k": {"100 K": 0.433, "150 K": 0.591, "200 K": 0.702, "250 K": 0.784, "300 K": 0.846, "400 K": 0.93, "500 K": 0.981, "600 K": 1.01}, "notes_on_the_results": {"cautions": ["In cells 1 and 3, some interpolated modes away from Γ are imaginary, and are left out."]}}, "minimum_thermal_conductivity": {"method": "Cahill and Pohl's formula, for comparison, with the speeds of sound from Voigt's averages of VASP's r²SCAN+rVV10 elastic constants. For those a learned potential proposed how the ions follow a strain.", "known_error": "For about 75 oxides and nitrides, the value at 300 K was a median 1.0 times the measured one, and 0.7 to 1.6 for eight in ten. Such cells' Young's moduli average about a fifth under the measured ones, so the speeds are probably a tenth low.", "longitudinal_and_transverse_speeds_km_per_s": [4.88, 2.81], "at_300_k_w_per_m_k": 0.92, "at_high_temperature_w_per_m_k": 1.0}, "thermodynamics": {"method": "Our harmonic sums over the same r²SCAN+rVV10 modes of our DFT code, at constant volume.", "known_error": "They weren't checked against measurements. They leave out anharmonicity, expansion, the glass transition and the configurational entropy.", "heat_capacity_j_per_g_k": {"100 K": 0.233, "150 K": 0.358, "200 K": 0.459, "250 K": 0.538, "300 K": 0.601, "400 K": 0.689, "500 K": 0.744, "600 K": 0.78}, "vibrational_entropy_at_300_k_j_per_k_and_mole_of_atoms": 17.1, "zero_point_energy_mev_per_atom": 84.3}, "vibrations": {"method": "Our sums over the same harmonic r²SCAN+rVV10 modes and Allen–Feldman diffusivities of our DFT code, with the cells pooled. A participation ratio is 1 where all atoms share a mode's energy equally.", "known_error": "They weren't checked against measurements. In four cells of various glasses, VASP's wavenumbers agreed within about 5 cm⁻¹ (root mean square). So small a cell describes the lowest band poorly, and overstates a localised mode's participation ratio.", "columns": ["per cent of the modes", "their mean diffusivity in mm²/s", "per cent of the conductivity at 300 K", "their mean participation ratio at Γ", "per cent of the infrared intensity at Γ, by the Born charges of every cell"], "by_wavenumber_per_cm": {"0 to 100": [7.4, 0.758, 19.9, 0.37, 0.6], "100 to 200": [14.7, 0.541, 27.2, 0.46, 2.6], "200 to 300": [15.7, 0.415, 20.7, 0.45, 7.5], "300 to 400": [14.5, 0.32, 13.3, 0.42, 11.2], "400 to 500": [10.6, 0.244, 6.5, 0.34, 11.2], "500 to 600": [8.1, 0.235, 3.9, 0.27, 12.9], "600 to 700": [7.5, 0.252, 3.2, 0.25, 13.7], "700 to 800": [5.4, 0.283, 2.1, 0.22, 10.5], "800 to 900": [4.6, 0.259, 1.2, 0.18, 10.3], "900 to 1000": [5.2, 0.264, 1.1, 0.17, 10.9], "1000 to 1100": [4.4, 0.244, 0.7, 0.14, 6.4], "1100 to 1200": [1.7, 0.145, 0.1, 0.06, 2.1], "1200 to 1300": [0.2, 0.06, 0.0, 0.02, 0.3]}}, "dielectric_response": {"method": "Perturbation theory in r²SCAN+rVV10 by our DFT code, on a shifted 2×2×2 mesh, with the ions' part from the harmonic modes at Γ. One soft mode can dominate that part in a cell, so these are medians over every cell.", "known_error": "These weren't themselves checked against measurements. In 356 oxide cells both constants were a median 2% above those of a method in VASP, whose static constant erred by about 25% against measured oxides. That one was 1.6 to 1.8 times too high for five of nine films with much La or Zr, and only 0.4 to 0.6 of the four highest measured constants, those of Nb₂O₅, SrTa₂O₆, LaLuO₃ and a bismuth borate.", "electronic_dielectric_constant": 3.69, "static_dielectric_constant": 13.8, "mean_born_charges_e": {"Nb": 5.73, "O": -2.17, "Si": 3.84, "Ti": 4.6}}, "run_times": ["r²SCAN+rVV10 relaxation, perturbation theory with a field and Allen–Feldman sums in our DFT code, 6 runs (98 to 104 atoms): 475 to 759 s each on 16 vCPUs (AMD EPYC)."]}